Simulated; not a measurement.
{"formula": "Pr3NbO4Cl6", "space_group": "P6_3/m", "property": "band gap", "method": {"name": "HSE06, without phonons or spin–orbit coupling", "program": "our DFT code"}, "notes": ["HSE06's band edges were sought on its k-mesh, at points where the ground state's bands lie at or near their edges, and where its own levels pointed to a narrower gap. So a place that symmetry doesn't fix is usually taken from those bands, and is only rough.", "Real 4f levels can lie within the gap, and absorb light below it.", "Coordinates of k are in the reciprocal axes of the conventional cell.", "The remaining notes are on the crystal's structure and ground state.", "Pr is calculated as trivalent, with its 4f electrons held in the core, so their moment and levels are left out. Its PAW file is pslibrary's, regenerated with an added f projector that was set by agreement with VASP.", "Pr's filled 4f level can really lie above the anions' bands, and narrow the gap greatly. Pr₂O₃'s measured optical gap is 3.9 eV (quoted by Boust et al., arXiv:2110.00400), while in our test HSE06 gave 5.3 with Pr's 4f shell frozen."], "values": {"band_gap_eV": 4.48, "gap_type": "indirect, but nearly direct", "valence_top_at": "M", "conduction_bottom_at": "K", "least_direct_gap_eV": 4.5, "least_direct_gap_at": "near k = (0.43, 0.14, 0)"}, "structure": {"cell": {"a": 12.829, "c": 3.978}, "sites": [["Pr", "6h", 0.3966, 0.115, 0.25], ["Nb", "2c", "1/3", "2/3", 0.25], ["O", "2d", "2/3", "1/3", 0.25], ["O", "6h", 0.2012, 0.6925, 0.25], ["Cl", "6h", 0.1018, 0.2479, 0.25], ["Cl", "6h", 0.4445, 0.3734, 0.25]], "relaxed_in": "r²SCAN", "starting_structure": "a calculated one from the Materials Project"}, "ground_state": {"method": "r²SCAN", "program": "our DFT code", "energy_above_hull_meV_per_atom": 9, "band_gap_eV": 3.58, "magnetic_order_without_4f_moments": "none"}, "notes_on_the_results": {"notes": ["At their nearest, the two edges' k-points lie 0.16 Å⁻¹ apart."], "on_the_method": {"known_error": "In our tests on 35 oxides of early transition metals to which it gave over 4 eV, HSE06's gap was always wider than the measured one, mostly an edge of absorption, by 1.0 eV on average."}}, "run_times": {"this_property": ["Our DFT code, HSE06 single point with band energies (28 atoms, 20 k-points, bands at 5 k-points): 5.5 min on 16 vCPUs (AMD EPYC)."]}}